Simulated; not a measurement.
{"material": "amorphous SiO₂/largely crystalline HfO₂ with an oxide layer of 75% Lu and 25% Ba", "family": "dipole layers between amorphous silica and largely crystalline hafnia", "design": {"dopant": "Lu", "codopant": "Ba", "share": 25}, "added_cations_1e14_per_cm2": {"Ba": 1.81, "Lu": 5.44}, "method": "Learned potentials made this structure. NEP89 quenched the two films, and PET-MAD relaxed them, and then, with every mass set to 25 u, melted the middle of the stack at 5000 K, held it at 3200 K for 4.5 ps, cooled it to 1400 K in 9 ps and then to 100 K, and relaxed it. r²SCAN at 500 eV (PAW, Γ point, dipole correction) then relaxed it for up to 12 steps, towards 0.12 eV/Å. Atoms tagged 0 stayed where the potentials put them, and those tagged 2 moved as one body. The undoped stacks' and crystalline oxides' values were calculated beforehand in the DFT code, with the same PAW files. A threshold shift is the vacuum step of a blank, which is the same stack with a layer of HfO₂, less this stack's.", "check_against_measurements": "This method missed its check: for six elements, differences between mean shifts were 0.32 V off, where 0.25 was allowed and predicting no change gives 0.44. That supports a large change's direction, and not its size. The other quantities are unchecked. No measured shift was compared for Ba. No measured shift was compared for Lu.", "limits": "There is no silicon channel, gate metal or fixed charge, and the layer was put at the interface by hand. The potentials have no explicit long-range electrostatics. PET-MAD's energies favour large dipoles more than r²SCAN's do, so it probably exaggerates differences between layers. The slab's free faces can set its gap. The melt's height is fixed by an assumed volume for each oxide, which the added thickness mostly repeats.", "note": "This is one small glass. Its step scatters from glass to glass by 0.6 to 1.2 V, depending on the layer, so only the mean of many is a prediction. A state's shares are as the DFT code divides it among the atoms, and another division would give other shares.", "zero_of_the_shifts": "The blank only adds HfO₂ to HfO₂, which should shift nothing, yet its vacuum step lies 0.26 ± 0.05 V from that of the stack with no layer, for an unknown cause. So the zero of these shifts is unsure by about that much, and those from the blank were mostly more negative than the measured ones.", "threshold_shift_of_all_cells_V": {"mean": -0.548, "standard_error": 0.073, "cells": 128, "mean_from_the_stack_with_no_layer": -0.284}, "r2SCAN": {"vacuum_step_hafnia_less_silica_eV": -0.391, "slab_gap_eV": 3.886, "highest_filled_state_shares": {"Si": 0.0, "O": 0.87, "Hf": 0.02, "Ba": 0.0, "Lu": 0.1}, "lowest_empty_state_shares": {"Si": 0.0, "O": 0.46, "Hf": 0.53, "Ba": 0.0, "Lu": 0.0}, "threshold_shift_V": -1.149, "largest_force_left_eV_per_angstrom": 0.119, "dopants": {"Ba": {"effective_coordination_number": 6.44, "oxygen_bond_angstrom": 2.817, "share_of_its_oxygens_on_Si": 0.6, "share_of_its_oxygens_on_Hf": 0.4}, "Lu": {"effective_coordination_number": 5.34, "oxygen_bond_angstrom": 2.201, "share_of_its_oxygens_on_Si": 0.24, "share_of_its_oxygens_on_Hf": 0.72}}, "Si_O_Si_bridges": 45, "oxygens_on_one_Si": 6, "O_O_bonds": 0}, "structure_from_the_learned_potentials": {"cell_angstrom": [10.5, 10.5, 29.0], "elements": "Si O Si O O O O Si Si Si O Si Si O O O O O Si O O O Si Si O O Si O O Si Si O Si O O O O O Si O O Si O O O O O Si Si O O O O Si Si O O O O O O Si Si O O O O Si O Si O O O Hf Hf O Hf Hf O Hf Hf O O O O O O O O O Hf Hf Hf O O O O O O O Hf Hf Hf Hf O O O O Hf O O O Hf O O Hf O O O O O Hf O O O O O Hf O O O O Hf O Hf Hf Hf Hf O O O O O Hf O O O O Ba O O O Lu Lu Lu Lu O Lu O Lu O Ba O", "tags": "1111100100001101100111010101011000010011100001010010110000011100101110112221112112112111112221111212111212121111121222121121221211121111121112211111111111111111111", "positions_angstrom": [[6.455, 6.907, 9.616], [2.087, 8.133, 13.129], [2.033, 4.376, 10.664], [3.89, 7.831, 15.889], [7.335, 0.386, 9.884], [4.228, 0.771, 5.96], [3.615, 0.023, 8.315], [10.486, 6.505, 10.158], [8.544, 1.323, 6.076], [1.654, 8.799, 6.58], [7.317, 7.693, 6.058], [6.32, 3.353, 6.112], [7.957, 5.666, 11.8], [7.516, 3.133, 9.803], [10.498, 6.438, 8.502], [6.57, 5.927, 10.941], [0.67, 5.213, 10.925], [3.289, 8.769, 6.411], [4.272, 9.977, 6.93], [6.823, 8.377, 10.144], [2.636, 2.9, 14.556], [7.717, 6.068, 13.334], [1.027, 1.058, 5.792], [6.022, 3.123, 9.123], [3.034, 5.487, 7.977], [5.063, 2.216, 10.055], [7.544, 6.204, 6.7], [8.976, 6.367, 10.738], [8.376, 9.32, 7.941], [5.286, 1.485, 11.474], [8.148, 2.624, 11.228], [3.107, 3.1, 7.086], [0.102, 6.146, 6.922], [7.594, 2.522, 5.528], [7.888, 10.376, 5.66], [8.793, 1.033, 14.274], [9.104, 5.886, 6.393], [1.35, 9.315, 8.122], [3.562, 3.225, 13.27], [9.808, 10.273, 9.711], [0.468, 10.062, 12.066], [2.081, 4.222, 7.622], [1.308, 1.248, 7.397], [0.946, 4.78, 6.614], [2.177, 1.953, 5.013], [2.367, 3.593, 12.047], [8.712, 1.345, 7.721], [6.807, 9.751, 10.98], [7.343, 9.203, 6.66], [6.665, 4.953, 6.12], [6.85, 1.915, 12.035], [1.139, 9.95, 5.533], [5.312, 10.369, 11.299], [4.096, 5.623, 9.164], [8.544, 0.18, 8.845], [5.803, 9.532, 7.052], [6.145, 2.661, 7.591], [0.892, 7.412, 6.272], [7.179, 6.339, 8.279], [8.349, 4.04, 12.049], [1.738, 3.711, 9.182], [0.15, 0.542, 10.831], [2.012, 0.276, 8.509], [4.918, 3.121, 5.275], [3.287, 5.423, 10.553], [10.025, 1.533, 5.431], [1.566, 0.821, 10.0], [0.718, 8.421, 12.284], [5.271, 4.535, 9.032], [3.613, 2.255, 5.786], [4.862, 7.034, 9.261], [7.56, 9.684, 12.369], [2.01, 9.768, 22.138], [9.016, 8.096, 23.268], [0.277, 5.66, 21.66], [0.297, 9.054, 19.956], [9.028, 2.79, 21.064], [6.995, 0.354, 14.042], [9.026, 4.67, 22.165], [0.011, 5.878, 17.642], [5.492, 7.957, 19.559], [7.267, 6.851, 23.396], [7.234, 9.082, 19.861], [7.304, 1.194, 20.856], [5.515, 1.704, 22.842], [10.056, 7.631, 13.041], [2.008, 9.852, 18.352], [4.743, 4.328, 13.445], [6.13, 2.06, 14.83], [5.569, 1.792, 19.042], [3.758, 0.369, 22.675], [7.259, 0.368, 22.686], [5.514, 8.105, 23.261], [2.08, 1.885, 19.039], [3.783, 1.187, 20.839], [6.422, 4.447, 16.506], [0.01, 8.999, 15.462], [3.769, 9.291, 23.978], [7.146, 6.411, 19.659], [9.017, 1.7, 22.858], [0.382, 0.483, 18.955], [9.224, 2.979, 17.178], [5.745, 8.661, 16.155], [3.777, 5.663, 21.658], [3.792, 3.74, 20.619], [2.016, 1.704, 22.84], [8.905, 7.27, 17.788], [2.006, 7.197, 21.461], [3.566, 5.996, 17.029], [3.838, 9.077, 19.824], [9.102, 10.003, 18.326], [3.679, 6.48, 19.689], [2.043, 2.76, 21.026], [5.527, 4.677, 22.155], [7.609, 1.591, 17.145], [0.256, 0.366, 22.685], [5.508, 7.196, 21.456], [3.767, 6.849, 23.399], [0.213, 1.46, 17.046], [0.262, 9.286, 23.986], [5.425, 9.458, 14.387], [7.342, 0.529, 18.898], [7.256, 9.289, 23.987], [0.608, 4.049, 17.118], [2.026, 4.674, 22.157], [0.267, 6.845, 23.405], [7.263, 3.739, 20.632], [7.282, 5.661, 21.658], [0.253, 6.444, 19.669], [5.667, 9.759, 17.96], [5.389, 6.966, 17.777], [5.516, 9.769, 22.126], [3.728, 0.458, 18.834], [0.33, 1.201, 20.871], [7.226, 5.964, 17.568], [9.027, 8.151, 19.589], [5.516, 2.746, 21.032], [2.013, 8.1, 23.267], [8.833, 3.662, 15.358], [3.801, 4.035, 17.282], [0.292, 3.755, 20.63], [9.02, 7.193, 21.46], [9.01, 9.764, 22.141], [2.063, 7.994, 19.52], [8.795, 4.715, 18.082], [10.354, 6.384, 15.69], [2.572, 5.755, 15.342], [3.804, 1.206, 16.987], [0.418, 4.439, 14.048], [0.753, 7.806, 10.727], [7.631, 9.524, 15.542], [9.104, 1.989, 19.157], [9.403, 0.084, 16.002], [2.252, 2.65, 16.74], [8.863, 7.676, 14.774], [1.692, 7.772, 15.283], [1.862, 6.989, 17.672], [6.925, 4.01, 14.446], [9.606, 1.843, 11.188], [5.514, 2.501, 16.896], [4.217, 1.872, 12.578], [4.474, 7.066, 13.163], [6.995, 7.041, 15.834]]}, "structure_after_r2SCAN": {"cell_angstrom": [10.5, 10.5, 29.0], "elements": "Si O Si O O O O Si Si Si O Si Si O O O O O Si O O O Si Si O O Si O O Si Si O Si O O O O O Si O O Si O O O O O Si Si O O O O Si Si O O O O O O Si Si O O O O Si O Si O O O Hf Hf O Hf Hf O Hf Hf O O O O O O O O O Hf Hf Hf O O O O O O O Hf Hf Hf Hf O O O O Hf O O O Hf O O Hf O O O O O Hf O O O O O Hf O O O O Hf O Hf Hf Hf Hf O O O O O Hf O O O O Ba O O O Lu Lu Lu Lu O Lu O Lu O Ba O", "tags": "1111100100001101100111010101011000010011100001010010110000011100101110112221112112112111112221111212111212121111121222121121221211121111121112211111111111111111111", "positions_angstrom": [[6.427, 6.948, 9.577], [2.043, 8.217, 13.008], [2.005, 4.435, 10.619], [3.83, 8.1, 15.746], [7.317, 0.408, 9.844], [4.228, 0.771, 5.96], [3.615, 0.023, 8.315], [10.474, 6.574, 10.133], [8.544, 1.323, 6.076], [1.654, 8.799, 6.58], [7.317, 7.693, 6.058], [6.32, 3.353, 6.112], [7.93, 5.737, 11.719], [7.493, 3.18, 9.765], [10.498, 6.438, 8.502], [6.528, 5.97, 10.893], [0.673, 5.305, 10.919], [3.289, 8.769, 6.411], [4.272, 9.977, 6.93], [6.794, 8.416, 10.09], [2.602, 3.065, 14.44], [7.711, 6.188, 13.233], [1.027, 1.058, 5.792], [6.002, 3.162, 9.103], [3.034, 5.487, 7.977], [5.004, 2.256, 9.987], [7.544, 6.204, 6.7], [8.948, 6.402, 10.649], [8.376, 9.32, 7.941], [5.22, 1.515, 11.394], [8.118, 2.675, 11.19], [3.107, 3.1, 7.086], [0.102, 6.146, 6.922], [7.594, 2.522, 5.528], [7.888, 10.376, 5.66], [8.726, 1.234, 13.983], [9.104, 5.886, 6.393], [1.35, 9.315, 8.122], [3.537, 3.299, 13.154], [9.815, 10.311, 9.702], [0.46, 10.165, 12.03], [2.081, 4.222, 7.622], [1.308, 1.248, 7.397], [0.946, 4.78, 6.614], [2.177, 1.953, 5.013], [2.332, 3.603, 11.952], [8.712, 1.345, 7.721], [6.762, 9.784, 10.932], [7.343, 9.203, 6.66], [6.665, 4.953, 6.12], [6.793, 1.946, 11.938], [1.139, 9.95, 5.533], [5.26, 10.406, 11.205], [4.092, 5.658, 9.151], [8.544, 0.18, 8.845], [5.803, 9.532, 7.052], [6.145, 2.661, 7.591], [0.892, 7.412, 6.272], [7.179, 6.339, 8.279], [8.279, 4.105, 11.999], [1.69, 3.74, 9.162], [0.142, 0.634, 10.796], [2.012, 0.276, 8.509], [4.918, 3.121, 5.275], [3.267, 5.475, 10.526], [10.025, 1.533, 5.431], [1.566, 0.873, 9.972], [0.683, 8.522, 12.175], [5.266, 4.577, 8.999], [3.613, 2.255, 5.786], [4.841, 7.077, 9.197], [7.496, 9.706, 12.326], [1.945, 10.044, 21.878], [8.951, 8.373, 23.008], [0.212, 5.936, 21.4], [0.24, 9.341, 19.725], [8.966, 3.072, 20.827], [6.911, 0.56, 13.892], [8.96, 4.947, 21.906], [-0.056, 6.142, 17.431], [5.463, 8.267, 19.328], [7.201, 7.128, 23.136], [7.195, 9.366, 19.629], [7.252, 1.481, 20.605], [5.449, 1.981, 22.582], [9.986, 7.726, 12.855], [1.964, 10.115, 18.117], [4.706, 4.416, 13.25], [6.077, 2.265, 14.669], [5.521, 2.073, 18.811], [3.692, 0.645, 22.415], [7.193, 0.645, 22.427], [5.448, 8.381, 23.002], [2.022, 2.152, 18.803], [3.728, 1.468, 20.586], [6.402, 4.699, 16.286], [-0.045, 9.273, 15.176], [3.703, 9.567, 23.718], [7.097, 6.692, 19.41], [8.951, 1.977, 22.598], [0.333, 0.748, 18.723], [9.184, 3.249, 16.986], [5.683, 8.925, 15.973], [3.712, 5.94, 21.398], [3.726, 4.02, 20.376], [1.95, 1.981, 22.58], [8.832, 7.547, 17.512], [1.94, 7.474, 21.202], [3.53, 6.264, 16.907], [3.777, 9.33, 19.616], [9.06, 10.271, 18.085], [3.584, 6.724, 19.387], [1.976, 3.038, 20.779], [5.462, 4.953, 21.895], [7.572, 1.869, 16.919], [0.19, 0.643, 22.425], [5.442, 7.473, 21.196], [3.701, 7.126, 23.139], [0.179, 1.733, 16.818], [0.197, 9.563, 23.727], [5.339, 9.7, 14.22], [7.309, 0.811, 18.658], [7.191, 9.566, 23.727], [0.562, 4.328, 16.917], [1.96, 4.951, 21.897], [0.202, 7.122, 23.145], [7.2, 4.022, 20.374], [7.216, 5.937, 21.398], [0.164, 6.742, 19.424], [5.58, 10.037, 17.783], [5.36, 7.246, 17.573], [5.45, 10.046, 21.866], [3.694, 0.705, 18.607], [0.269, 1.489, 20.622], [7.172, 6.231, 17.332], [8.98, 8.427, 19.328], [5.453, 3.023, 20.784], [1.947, 8.376, 23.007], [8.838, 3.854, 15.141], [3.775, 4.303, 17.105], [0.228, 4.043, 20.366], [8.954, 7.47, 21.2], [8.945, 10.04, 21.881], [1.999, 8.281, 19.281], [8.739, 4.993, 17.856], [10.319, 6.656, 15.487], [2.577, 6.006, 15.177], [3.759, 1.458, 16.772], [0.441, 4.725, 13.902], [0.735, 7.906, 10.622], [7.571, 9.798, 15.424], [9.057, 2.254, 18.925], [9.382, 0.375, 15.743], [2.199, 2.912, 16.584], [8.796, 7.928, 14.58], [1.656, 8.035, 15.174], [1.777, 7.268, 17.449], [6.93, 4.182, 14.258], [9.588, 1.932, 11.108], [5.453, 2.775, 16.698], [4.171, 1.908, 12.512], [4.413, 7.149, 13.126], [6.895, 7.296, 15.587]]}, "run_times": ["melt and quench of 2 cells with the learned potential PET-MAD, 64 runs (163 atoms): 1,997 to 6,034 s each on 4 vCPUs (AMD EPYC, Intel Xeon).", "r²SCAN relaxation, 128 runs (163 atoms): 150 to 2,032 s each on 16 vCPUs (AMD EPYC, Intel Xeon).", "HSE06 single point, 4 runs (163 atoms): 460 to 1,134 s each on 16 vCPUs (AMD EPYC, Intel Xeon)."]}